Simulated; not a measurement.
{"formula": "TlNdSe2", "space_group": "R-3m", "property": "phonon spectrum", "method": {"name": "harmonic phonons by finite displacements in r²SCAN+rVV10", "program": "Our DFT code for the forces and phonopy 4.13 for the interpolation, with our own scripts for the force constants and sums", "known_error": "In our tests of r²SCAN on insulators without moments, the highest optical frequency at Γ, without any longitudinal shift, was typically 1.3% from the measured one (91 crystals) and the entropy at 298 K 1.2% (62), with nine in ten within about 6 and 4%, but one soft polar mode was 30% too low."}, "notes": ["The force constants are from frozen waves at 8 distinct wavevectors, on a superlattice that is at least 17 Å across.", "The LO–TO splitting is from Born charges and ε∞ found by perturbation theory in our DFT code with r²SCAN.", "The optical frequencies at Γ are without the shift of the longitudinal modes.", "The sums over the modes are given whether or not the crystal survives to each temperature, and leave out anharmonicity and thermal expansion.", "The sums also lack the part of the 4f electrons that are held in the core.", "An instability between the calculated wavevectors could be missed, as could a weak one to a uniform strain.", "The Debye temperature is that of a Debye spectrum with the same mean frequency, and can lie far from the usual one, which rests on the sound waves.", "The dispersion's lines are in the reciprocal axes of the conventional cell, and run from Γ up to the wave that doubles the primitive cell. A point with * is interpolated, which is least sure for the lowest branches, and can make a real mode imaginary. At ζ = 0 the longitudinal modes have their shift for that direction.", "Wavevectors q are in the reciprocal axes of the conventional cell.", "The vibrations are calculated without spin–orbit coupling, which can shift them with such heavy atoms.", "Our tests of these vibrations against measurement had no crystal with a partly filled 4f shell in the core.", "The remaining notes are on the crystal's structure and ground state.", "Nd is calculated as trivalent, with its 4f electrons held in the core, so their moment and levels are left out. Its PAW file is pslibrary's, regenerated with an added f projector that was set by agreement with VASP.", "The gap in r²SCAN+rVV10 is typically 20 to 30% too narrow, by our tests.", "The ground state's values with spin–orbit coupling are our DFT code's without it, plus the changes that VASP finds in r²SCAN, since our DFT code can't add it with our PAW files that hold 4f electrons in the core."], "values": {"has_imaginary_modes": false, "highest_frequency_cm-1": 195, "optical_frequencies_at_gamma_cm-1": [45, 45, 66, 123, 123, 129, 129, 157, 161], "highest_longitudinal_frequency_at_gamma_cm-1": 195, "frequencies_at_zone_boundary_cm-1": {"q = (0, 0, 3/2)": [33, 33, 38, 38, 61, 67, 125, 125, 126, 126, 161, 194], "q = (0, 1/2, 1)": [36, 38, 42, 65, 70, 108, 124, 127, 131, 134, 155, 159], "q = (1/2, 0, 1/2)": [38, 40, 52, 66, 72, 111, 114, 122, 128, 140, 156, 167]}, "dispersion_cm-1": {"(ζ, 0, 0)": {"ζ = 0": [0, 0, 0, 45, 47, 66, 123, 129, 129, 157, 161, 190], "ζ = 3/8*": [37, 41, 48, 67, 67, 103, 123, 126, 128, 136, 151, 174], "ζ = 3/4": [26, 31, 44, 55, 64, 80, 125, 128, 134, 145, 151, 169], "ζ = 9/8*": [28, 33, 44, 45, 55, 69, 124, 127, 129, 138, 160, 185], "ζ = 3/2": [36, 38, 42, 65, 70, 108, 124, 127, 131, 134, 155, 159]}, "(ζ, ζ, 0)": {"ζ = 0": [0, 0, 0, 45, 47, 66, 123, 129, 129, 157, 161, 190], "ζ = 1/6*": [33, 38, 44, 64, 67, 88, 126, 128, 133, 144, 146, 177], "ζ = 1/4": [39, 40, 45, 62, 84, 103, 127, 130, 131, 142, 145, 160], "ζ = 1/3*": [39, 45, 45, 63, 104, 105, 120, 124, 130, 149, 149, 156], "ζ = 1/2": [36, 38, 42, 65, 70, 108, 124, 127, 131, 134, 155, 159]}, "(0, 0, ζ)": {"ζ = 0": [0, 0, 0, 45, 45, 96, 123, 123, 129, 129, 157, 195], "ζ = 3/8*": [11, 11, 17, 44, 44, 93, 123, 123, 129, 129, 158, 195], "ζ = 3/4*": [21, 21, 34, 43, 43, 87, 124, 124, 128, 128, 159, 195], "ζ = 9/8*": [29, 29, 41, 41, 49, 77, 125, 125, 127, 127, 160, 194], "ζ = 3/2": [33, 33, 38, 38, 61, 67, 125, 125, 126, 126, 161, 194]}}, "density_of_states": {"bin_width_cm-1": 10, "percent_of_modes": [0, 0, 2, 12, 11, 2, 10, 3, 2, 2, 4, 2, 17, 10, 8, 6, 4, 2, 1, 0]}, "mean_frequency_cm-1": 99, "mean_frequency_by_element_cm-1": {"Tl": 43, "Nd": 106, "Se": 123}, "debye_temperature_of_the_mean_frequency_K": 190, "widest_gap_cm-1": 0, "zero_point_energy_meV_per_atom": 18.4, "vibrational_free_energy_meV_per_atom": {"50 K": 16, "100 K": 8, "200 K": -23, "298 K": -67, "600 K": -244, "1000 K": -540}, "vibrational_entropy_J_per_K_mol_atoms": {"50 K": 9.9, "100 K": 22.0, "200 K": 37.5, "298 K": 47.2, "600 K": 64.4, "1000 K": 77.1}, "isochoric_heat_capacity_J_per_K_mol_atoms": {"50 K": 13.7, "100 K": 20.7, "200 K": 23.7, "298 K": 24.4, "600 K": 24.8, "1000 K": 24.9}, "isochoric_specific_heat_at_298_K_J_per_g_K": 0.193, "mean_on_site_force_constant_N_per_m": {"Tl": 25, "Nd": 111, "Se": 76}, "rms_displacement_along_one_axis_at_298_K_Å": {"Tl": 0.15, "Nd": 0.097, "Se": 0.102}, "rms_displacement_along_one_axis_at_0_K_Å": {"Tl": 0.045, "Nd": 0.037, "Se": 0.044}, "rms_displacement_by_axis_at_298_K_Å": {"Tl": {"c": 0.146, "perpendicular to c": 0.152}, "Nd": {"c": 0.111, "perpendicular to c": 0.09}, "Se": {"c": 0.104, "perpendicular to c": 0.101}}}, "structure": {"cell": {"a": 4.277, "c": 23}, "sites": [["Tl", "3a", 0, 0, 0], ["Nd", "3b", 0, 0, 0.5], ["Se", "6c", 0, 0, 0.2379]], "relaxed_in": "r²SCAN+rVV10", "starting_structure": "a calculated one from the Materials Project"}, "ground_state": {"method": "r²SCAN+rVV10", "program": "our DFT code", "energy_above_hull_meV_per_atom": 0, "magnetic_order_without_4f_moments": "none"}, "notes_on_the_results": {"notes": ["The zone's boundary is listed only where a wave doubles the cell. The softest mode there has 99% of its kinetic energy on Tl, and moves the atoms mostly perpendicular to c. Tl moves furthest.", "The spectrum has no gap wider than 6 cm⁻¹."]}, "run_times": {"this_property": ["Our DFT code, r²SCAN+rVV10 single point, 7 runs (4 atoms, 256 k-points): 12 to 34 s each on 4 vCPUs (AMD EPYC), summing to 3.4 min.", "Our DFT code, r²SCAN+rVV10 single point, 27 runs: from 15 s (8 atoms, 128 k-points) to 49 s (16 atoms, 64 k-points) on 16 vCPUs (AMD EPYC), summing to 12 min.", "Our DFT code, r²SCAN DFPT permittivity and Born charges with their ground state (4 atoms, 196 k-points, 256-point k-mesh for the field's response in a reduced basis, 2,160-point k-mesh for the sum of the electric susceptibility): 4.0 min on 4 vCPUs (AMD EPYC).", "phonopy, phonon spectrum and thermal properties from given force constants (4 atoms): 2 s on 4 vCPUs (Intel Xeon).", "phonopy, phonon density of states from given force constants (4 atoms): 2 s on 4 vCPUs (Intel Xeon).", "phonopy, phonon dispersion from given force constants (4 atoms): 2 s on 4 vCPUs (Intel Xeon).", "Together these used 3.8 vCPU-hours."]}}